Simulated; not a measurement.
{"formula": "Co3O5F", "space_group": "Pmn2_1", "property": "band gap", "method": {"name": "HSE06, without phonons or spin–orbit coupling", "program": "dft", "known_error": "In our tests on 44 magnetic insulators of 3d metals, HSE06 missed the measured gap, mostly an edge of absorption, by 0.7 eV on average, and was usually too wide."}, "notes": ["The least direct gap is taken within one spin.", "HSE06's band edges were sought on its k-mesh, at points where the ground state's bands lie at or near their edges, and where its own levels pointed to a narrower gap. So a place that symmetry doesn't fix is usually taken from those bands, and is only rough.", "HSE06 can hold up moments and open a false gap in a compound that is really a metal, as many with one d electron or a mixed valence are.", "Coordinates of k are in the reciprocal axes of the conventional cell.", "The remaining notes are on the crystal's structure and ground state.", "r²SCAN+U can choose the wrong magnetic order, or give one to a crystal that really has none."], "caution": "The crystal's structure or ground state is in some doubt; see the notes after the results.", "values": {"band_gap_eV": 0.49, "gap_type": "indirect", "valence_top_at": "near k = (0.39, 0, 0)", "conduction_bottom_at": "near k = (0.19, 0, 0.2)", "least_direct_gap_eV": 0.59, "least_direct_gap_at": "near k = (0.33, 0.07, 0)", "sizes_of_the_largest_moments_within_atomic_spheres_μB": {"Co": 0.49, "O": 0.44}}, "structure": {"cell": {"a": 2.844, "b": 4.403, "c": 12.583}, "sites": [["Co", "2a", 0, 0.2243, 0], ["Co", "2a", 0, 0.2274, 0.3216], ["Co", "2a", 0, 0.2688, 0.6605], ["O", "2a", 0, 0.5635, 0.0867], ["O", "2a", 0, 0.5972, 0.7491], ["O", "2a", 0, 0.8944, 0.2351], ["O", "2a", 0, 0.918, 0.9015], ["O", "2a", 0, 0.9379, 0.572], ["F", "2a", 0, 0.584, 0.4205]], "relaxed_in": "r²SCAN+U (U = 2.3 eV on Co)", "starting_structure": "a calculated one from the Materials Project"}, "ground_state": {"method": "r²SCAN+U", "program": "dft", "energy_above_hull_meV_per_atom": 170, "band_gap_eV": 0.0, "magnetic_order": "ferromagnetic"}, "notes_on_the_results": {"notes": ["Both edges belong to the minority spin.", "The remaining notes are on the crystal's structure and ground state.", "The crystal comes out as a metal with its U, which suits insulators: a U favours moments, and an order of charges or orbitals that would open a gap can be missed."]}, "run_times": {"this_property": ["HSE06 single point with band energies, 4 runs (18 atoms, 120 k-points, spin-polarised): from 2.7 min (bands at 6 k-points) to 3.2 min (bands at 11 k-points) on 16 vCPUs (AMD EPYC), summing to 12 min.", "PBEsol+U single point, 6 runs (18 atoms, 18 k-points, spin-polarised): 6 to 19 s each on 4 vCPUs (AMD EPYC), summing to 60 s.", "PBEsol+U search for the lowest filling of the orbitals (18 atoms, 18 k-points, spin-polarised, light settings): 4.4 min on 4 vCPUs (AMD EPYC).", "Together these used 3.4 vCPU-hours."]}}